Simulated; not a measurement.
{"formula": "HfAl", "space_group": "Cmcm", "property": "orbital make-up of the electronic states", "method": {"name": "r²SCAN, with Löwdin's projections of the states", "program": "our DFT code", "known_error": "In our tests on 61 crystals, our DFT code and VASP agreed within 0.05 eV on a centre and 1 point on a share nine times in ten, but another choice of orbitals often changes a share by 10 to 60% of itself, and typically moves a centre by 0.1 eV, or by 0.3 for an early metal's d and 0.7 for a metal's p."}, "notes": ["Our DFT code projects the states on free atoms' orbitals, made orthogonal by Löwdin's method, and our own script averages over energy, so counts and shares are approximate.", "A shell's centre is the mean energy of the middle 80% of its filled states, over all its element's atoms, and its marks are the means around their 10% and 90% points. Its count includes its share of the bonds, so a formally empty shell has one too.", "Energies are from the Fermi level, and states are counted down to −17 eV. A shell may have gaps between its marks, so its centre is a mean and needn't be a level. Weight in a distant band can pull a mark far out, and the centre too.", "Densities of states are of both spins, and are converged to about 5%, except beside narrow peaks and in dips. Those at the Fermi level are averaged over about 0.1 eV, so beside a steep edge they take in its tail.", "The rest of the states lies in shells that aren't named, such as most elements' outer s, or in no orbital, as between the atoms. Most metals' empty p shells aren't projected on, so their neighbours' counts and shares take in part of that weight.", "These states are calculated without spin–orbit coupling, which would split Hf 5d."], "caution": "The crystal's structure or ground state is in some doubt; see the notes after the results.", "values": {"filled_shells": {"Hf 5d": {"electrons_per_atom": 3.1, "centre_eV": -1.71, "lower_mark_eV": -4.8, "upper_mark_eV": -0.3}, "Al 3p": {"electrons_per_atom": 2.3, "centre_eV": -2.89, "lower_mark_eV": -6.5, "upper_mark_eV": -0.8}}, "states_at_the_fermi_level_per_eV_per_atom": 0.51, "mean_states_per_eV_per_atom_in_ranges_from_the_fermi_level": {"−1.5 to 0 eV": 0.77, "−0.3 to 0 eV": 0.63, "0 to 0.3 eV": 0.41, "0 to 1.5 eV": 0.41}, "shares_at_the_fermi_level_percent": {"Hf 5d": 77, "Al 3p": 16, "the rest": 7}, "states_at_the_fermi_level_per_eV_per_atom_of_its_element": {"Hf 5d": 0.79, "Al 3p": 0.16}}, "structure": {"cell": {"a": 3.25, "b": 10.818, "c": 4.272}, "sites": [["Hf", "4c", 0, 0.1627, 0.25], ["Al", "4c", 0, 0.4298, 0.25]], "relaxed_in": "r²SCAN", "starting_structure": "a calculated one from the Materials Project"}, "ground_state": {"method": "r²SCAN", "program": "our DFT code", "energy_above_hull_meV_per_atom": 20, "magnetic_order": "none"}, "notes_on_the_results": {"notes": ["Within 1.5 eV of the Fermi level the density of states, per eV and atom and averaged over about 0.1 eV, is highest (1.13) at −0.50 eV. It stays above half of that from −0.97 to −0.08 eV. Within 1.5 eV of the Fermi level it is lowest (0.34) at +0.40 eV.", "The remaining notes are on the crystal's structure and ground state.", "Learned potentials relaxed some other structures of this formula and put them higher, and DFT didn't calculate them, so one may still be lower."]}, "run_times": {"this_property": ["Our DFT code, r²SCAN single point with density of states (4 atoms, 968 k-points, 6,615-point k-mesh for the density of states): 10 s on 16 vCPUs (AMD EPYC)."]}}